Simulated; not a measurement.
{"formula": "AgZr2(PO4)3", "space_group": "R-3c", "property": "electronic permittivity and Born charges", "method": {"name": "HSE06 perturbation theory, with the ions held, on the structure from r²SCAN", "program": "dft", "known_error": "In our tests of HSE06 on 19 crystals without moments, the electronic permittivity was typically 2% from the measured one, and at worst 35% too low."}, "notes": ["The indices and the reflectance, at normal incidence, hold well below the gap and above the vibrations, and the polarisability is by Clausius and Mossotti's relation. A single permittivity is a mean over directions, and the single index and the reflectance follow from the mean electronic permittivity. The principal indices are listed lowest first, and the birefringence is their spread.", "Tensors have x along a and y in the plane of a and b, and a Born tensor is that of the atom at its site's listed position, with a row for each direction of the field. An element's sites are numbered in the structure's order.", "The structure's stability wasn't tested in HSE06.", "The remaining notes are on the crystal's structure and ground state.", "r²SCAN puts Cu's and Ag's filled d levels too high, so such a compound's gap is typically 0.8 to 1.5 eV too narrow, and can close."], "structure": {"cell": {"a": 8.877, "c": 22.802}, "sites": [["Ag", "6b", 0, 0, 0], ["Zr", "12c", 0, 0, 0.1449], ["P", "18e", 0.2896, 0, 0.25], ["O", "36f", 0.0156, 0.1992, 0.1951], ["O", "36f", 0.0248, 0.1957, 0.9127]], "relaxed_in": "r²SCAN", "starting_structure": "a calculated one from the Materials Cloud three-dimensional crystals database, as copied in the data set Massive Atomic Diversity"}, "values": {"electronic_permittivity": 2.88, "refractive_index": 1.7, "principal_refractive_indices": [1.686, 1.686, 1.719], "birefringence": 0.033, "reflectance_below_the_gap": 0.067, "electronic_polarisability_Å3_per_formula_unit": 23.8, "electronic_permittivity_tensor": [[2.84, 0, 0], [0, 2.84, 0], [0, 0, 2.95]], "born_charges_e": [{"site": "Ag", "mean": 1.37, "tensor": [[1.22, 0.04, 0], [-0.04, 1.22, 0], [0, 0, 1.69]]}, {"site": "Zr", "mean": 5.58, "tensor": [[5.42, -0.05, 0], [0.05, 5.42, 0], [0, 0, 5.9]]}, {"site": "P", "mean": 4.32, "tensor": [[4.73, 0, 0], [0, 4.31, -0.19], [0, -0.64, 3.92]]}, {"site": "O1", "mean": -2.08, "tensor": [[-1.53, 0.7, 0.7], [0.7, -2.3, -1.21], [0.65, -1.23, -2.42]]}, {"site": "O2", "mean": -2.17, "tensor": [[-1.46, 0.86, 0.3], [0.92, -3.25, -0.65], [0.38, -0.77, -1.79]]}]}, "ground_state": {"method": "r²SCAN", "program": "dft", "energy_above_hull_meV_per_atom": 0, "magnetic_order": "none"}, "run_times": {"this_property": ["HSE06 single point (36 atoms, 9 k-points): 25 s on 16 vCPUs (AMD EPYC).", "HSE06 DFPT permittivity and Born charges with their ground state (36 atoms, 9 k-points): 4.5 min on 32 vCPUs (AMD EPYC).", "Together these used 2.5 vCPU-hours."]}}